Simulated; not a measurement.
{"formula": "KBeAs", "space_group": "Pnma", "property": "effective masses", "method": {"name": "r²SCAN without spin–orbit coupling or phonons, as the bare bands' conductivity masses, averaged over each edge's carriers at 300 K", "program": "The DFT code and BoltzTraP2 26.3.1", "known_error": "In our tests against HSE06 with spin–orbit coupling, r²SCAN's mean masses were 8% off for the electrons of 12 semiconductors and 13% off for the holes of nine, which were mostly too light."}, "notes": ["A carrier's mass is the harmonic mean over directions.", "The distance to the next band is the least at one k-point, among the states within 0.1 eV of the edge.", "The remaining notes are on the crystal's structure and ground state.", "The gap in r²SCAN is typically 20 to 30% too narrow, by our tests."], "values": {"electron_mass_mₑ": 1.0, "electron_masses_by_direction_mₑ": {"along b": 0.53, "along a": 1.2, "along c": 3.1}, "electron_density_of_states_mass_mₑ": 1.9, "effective_density_of_conduction_states_at_300_K_per_cm3": 6.8e+19, "conduction_bottom_at": "Γ", "distance_to_the_next_conduction_band_eV": 0.0, "hole_mass_mₑ": 0.43, "hole_masses_by_direction_mₑ": {"along b": 0.15, "along a": 18, "along c": 34}, "hole_density_of_states_mass_mₑ": 2.7, "effective_density_of_valence_states_at_300_K_per_cm3": 1.1e+20, "valence_top_at": "Γ", "distance_to_the_next_valence_band_eV": 0.0}, "structure": {"cell": {"a": 6.147, "b": 3.826, "c": 12.464}, "sites": [["K", "4c", 0.0986, 0.25, 0.1592], ["Be", "4c", 0.0657, 0.25, 0.4662], ["As", "4c", 0.3511, 0.25, 0.8885]], "relaxed_in": "r²SCAN", "starting_structure": "a calculated one from the Open Quantum Materials Database"}, "ground_state": {"method": "r²SCAN", "program": "dft", "energy_above_hull_meV_per_atom": 0, "magnetic_order": "none"}, "run_times": {"this_property": ["r²SCAN single point with band energies (12 atoms, 30 k-points, bands at 48 k-points): 21 s on 4 vCPUs (Intel Xeon).", "r²SCAN single point with band energies, 5 runs (12 atoms, 30 k-points): from 11 s (bands at 218 k-points) to 31 s (bands at 320 k-points) on 16 vCPUs (Intel Xeon), summing to 81 s.", "BoltzTraP2, band interpolation and Boltzmann transport (12 atoms, 6 bands, 728 irreducible k-points): 27 s on 4 vCPUs (AMD EPYC).", "Together these used 25 vCPU-minutes."]}}